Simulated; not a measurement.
{"formula": "Rb6InP3S14", "space_group": "C2/c", "property": "point defect", "of": {"defect": "S vacancy", "site": ["S", "8f", 0.0428, 0.4803, 0.1288]}, "method": {"name": "DD-RSH-CAM supercell at one k-point, with the atoms held where r²SCAN+rVV10 left them after a search in PBEsol, and corrected for its size", "program": "VASP 6.6.1, with our DFT code for the band gap and the permittivities, and pydefect 0.10.1 for the correction", "known_error": "Seven anion vacancies' levels were 0.2 eV from measured ones on average."}, "notes": ["Only the nearest neighbours are listed, so longer bonds may be left out.", "The remaining notes are on the crystal's structure and ground state.", "The gap in r²SCAN+rVV10 is typically 20 to 30% too narrow, by our tests."], "caution": "Some of these results are doubtful; see the notes after them.", "structure": {"cell": {"a": 19.552, "b": 10.961, "c": 12.952, "beta": 107.24}, "sites": [["Rb", "8f", 0.0932, 0.118, 0.0877], ["Rb", "8f", 0.1171, 0.3183, 0.4891], ["Rb", "8f", 0.215, 0.1143, 0.852], ["In", "4e", 0, 0.632, 0.25], ["P", "4e", 0, 0.943, 0.25], ["P", "8f", 0.1938, 0.4678, 0.8294], ["S", "8f", 0.0435, 0.1756, 0.66], ["S", "8f", 0.0428, 0.4803, 0.1288], ["S", "8f", 0.075, 0.0473, 0.3519], ["S", "8f", 0.1257, 0.3921, 0.239], ["S", "8f", 0.1302, 0.3747, 0.9052], ["S", "8f", 0.2325, 0.3621, 0.7343], ["S", "8f", 0.233, 0.0707, 0.5667]], "relaxed_in": "r²SCAN+rVV10", "starting_structure": "a measured one from the Crystallography Open Database"}, "values": {"host_band_gap_eV": 4.21, "stable_charges": [0, -2], "further_charges_may_be_stable": true, "transition_levels": [{"charges": "0/-2", "above_valence_band_eV": 3.4, "below_conduction_band_eV": 0.8}]}, "ground_state": {"method": "r²SCAN+rVV10", "program": "our DFT code", "energy_above_hull_meV_per_atom": 0, "magnetic_order": "none"}, "notes_on_the_results": {"notes": ["From another starting structure this defect rearranged the whole cell, so a lower form exists, its energies are upper limits, and its levels may be wrong.", "Charges from +2 to −2 were calculated, in a supercell of 48 atoms whose images lie 11.0 Å apart. There, at one mean-value k-point, away from Γ, VASP relaxed eleven defect structures with PBEsol, and then, with r²SCAN+rVV10, the best at each charge that the defect held. A relaxation stops, often at its first step in the second functional, once it is predicted to gain under 4 meV more in the first or 8 meV in the second, and that gain is counted. One that runs out of steps may have up to 50 meV left. The size correction (after Kumagai and Oba) uses a static permittivity of 6.1 to 8.3 by axis. Of three sites it is on the one that is lowest at a charge of 0, by 0.00 and 0.89 eV in PBEsol. Its other charges were started only there, and on another site its levels may differ. Of the seven sites that S has, only three were calculated.", "VASP then ran DD-RSH-CAM on three of the defect's structures and on the perfect cell, with the atoms held. Those are the states that were stable in r²SCAN or might become so, and the hybrid hasn't tested any other charge. The valence-band top is the perfect cell's highest level, moved by r²SCAN's step from its k-point to the true top, and the gap of 4.2 eV is DD-RSH-CAM's by our DFT code. DD-RSH-CAM's share of exact exchange falls from 100% at short range to 26% at long range, which is the inverse of the crystal's electronic permittivity, and is half way between at 0.4 Å.", "As the Fermi level rises through the gap, the defect's charge goes from 0 to −2. (0/−2) lies 3.40 eV above the valence-band top and 0.80 eV below the conduction-band bottom. It takes more than one electron at once, but there the charge −1 lies 0.06 eV higher, so near that a negative U isn't shown. No positive state was found to be stable in the gap.", "Counting from the valence-band top, the study from r²SCAN+rVV10's energies, in HSE06's gap of 3.1 eV, has (0/−1) at 2.58 eV; (−1/−2) at 2.61 eV. That puts (0/−1) 0.48 eV and (−1/−2) 0.45 eV below HSE06's conduction-band bottom.", "At a charge of 0, one S atom nearby moves 1.1 Å, to lie between two empty sites, and then has 1 P at 2.10 Å. At a charge of −2, its nearest S (at first 2.06 Å away) moves about 0.2 Å inwards.", "In the study in r²SCAN, the last electron at a charge of −2 is bound hardly more deeply, if at all, than one that traps itself in the perfect crystal, which gains 0.66 eV with its self-interaction avoided. So it may belong or pass to the host, and that charge may not be stable.", "The remark that a lower form exists rests on a run at a charge of +4, beyond the charges that were calculated here. So a further charge may be stable, but that doesn't show a lower form at any of these."]}, "run_times": {"this_property": ["Our DFT code, r²SCAN DFPT permittivity and Born charges with their ground state (48 atoms, 15 k-points, further k-points of its own for the field's response): 2.7 min on 16 vCPUs (Intel Xeon).", "Our DFT code, RPA@r²SCAN dielectric matrix at one q-point with its ground state (48 atoms, 1 k-point, 5,529 empty bands, 100 eV screening cutoff): 13 min on 16 vCPUs (Intel Xeon).", "Our DFT code, DD-RSH-CAM single point (48 atoms, 4 k-points): 2.5 min on 32 vCPUs (AMD EPYC).", "Our DFT code, DD-RSH-CAM's screened stand-in single point with band energies (48 atoms, 4 k-points, bands at 1 k-point): 7.0 min on 32 vCPUs (Intel Xeon).", "Our DFT code, r²SCAN single point, 2 runs (48 atoms): 12 s (15 k-points) and 24 s (30 k-points) on 16 vCPUs (AMD EPYC).", "Our DFT code, r²SCAN single point with band energies, 4 runs (48 atoms): from 16 s (15 k-points, bands at 6 k-points) to 37 s (18 k-points, bands at 4 k-points) on 16 vCPUs, summing to 1.8 min.", "Our DFT code, HSE06 single point with band energies (48 atoms, 4 k-points, bands at 1 k-point): 5.2 min on 32 vCPUs (Intel Xeon).", "Our DFT code, r²SCAN DFPT Γ-point phonons, permittivity and Born charges with their ground state (48 atoms, 15 k-points, further k-points of its own for the field's response): 9.5 min on 16 vCPUs (Intel Xeon).", "pydefect, finite-size charge corrections, 12 runs: 2 to 3 s each on 4 vCPUs, summing to 25 s.", "Its runs, timed or not, include those on the perfect crystal, and the semilocal search for the defect's structures."]}}